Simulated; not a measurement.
{"formula": "La2CuS4", "space_group": "P2_1/c", "property": "band gap", "method": {"name": "HSE06, without phonons or spin–orbit coupling, but for the values that name the coupling", "program": "dft", "known_error": "In our tests on 80 compounds of Cu or Ag, HSE06 missed the measured gap by 0.35 eV on average, and was usually too narrow."}, "notes": ["HSE06's band edges were sought on its k-mesh, at points where the ground state's bands lie at or near their edges, and where its own levels pointed to a narrower gap. So a place that symmetry doesn't fix is usually taken from those bands, and is only rough.", "Coordinates of k are in the reciprocal axes of the conventional cell."], "caution": "The crystal's structure or ground state is in some doubt; see the notes after the results.", "values": {"band_gap_eV": 2.49, "gap_type": "indirect, but nearly direct", "valence_top_at": "near k = (0.25, 0, −0.11)", "conduction_bottom_at": "near k = (0.33, 0, −0.33)", "least_direct_gap_eV": 2.51, "least_direct_gap_at": "near k = (0.32, 0, −0.13)", "band_gap_with_spin_orbit_eV": 2.49}, "structure": {"cell": {"a": 7.76, "b": 7.584, "c": 10.919, "beta": 104.66}, "sites": [["La", "4e", 0.0295, 0.1251, 0.3249], ["La", "4e", 0.4404, 0.2021, 0.139], ["Cu", "4e", 0.1776, 0.6163, 0.4959], ["S", "4e", 0.0539, 0.2123, 0.5867], ["S", "4e", 0.2527, 0.605, 0.707], ["S", "4e", 0.2903, 0.0675, 0.875], ["S", "4e", 0.3897, 0.5548, 0.0259]], "relaxed_in": "r²SCAN", "starting_structure": "a measured one from the Crystallography Open Database"}, "ground_state": {"method": "r²SCAN", "program": "dft", "energy_above_hull_meV_per_atom": 1, "band_gap_eV": 1.81, "magnetic_order": "none"}, "notes_on_the_results": {"notes": ["At their nearest, the two edges' k-points lie 0.13 Å⁻¹ apart.", "Spin–orbit coupling doesn't change the gap in r²SCAN on this structure, and so is taken not to change HSE06's.", "The remaining notes are on the crystal's structure and ground state.", "Learned potentials relaxed some other structures of this formula and put them higher, and DFT didn't calculate them, so one may still be lower."]}, "run_times": {"this_property": ["HSE06 single point with band energies (28 atoms, 18 k-points, bands at 3 k-points): 35 s on 32 vCPUs (AMD EPYC).", "r²SCAN+SOC single point with band energies (28 atoms, 18 k-points, with a search for the band edges over many further k-points): 62 s on 16 vCPUs (AMD EPYC).", "Together these used 35 vCPU-minutes.", "Of these, the runs added for a study of the band edges with spin–orbit coupling (methods run: r²SCAN+SOC) used 17 vCPU-minutes.", "A calculation may also rest on runs that weren't added for it."]}}